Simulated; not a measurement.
{"formula": "Ba3Mn2WO9", "space_group": "P-3m1", "property": "lattice thermal conductivity", "of": {"temperature_K": 300}, "method": {"name": "harmonic phonons by finite displacements in r²SCAN+U", "program": "Our DFT code for the forces and phonopy 4.13 for the interpolation, with our own scripts for the force constants and sums", "known_error": "In our tests of r²SCAN, 11 of 136 crystals with a measured structure had an imaginary mode, and in 7 crystals whose lowest mode was at 20i to 73i cm⁻¹, VASP's lay within 9 cm⁻¹ of it."}, "notes": ["The electrons are smeared by 0.15 eV, which weakens any anomaly that comes from the Fermi surface.", "r²SCAN can invent an imaginary mode in a magnetic metal: in our test it gave a stable ferromagnet (hcp Co) a large one, in two programs.", "The k-points can move a metal's low modes far: in our tests a denser mesh raised one by half in one metal, and made a large imaginary one real in another.", "The values leave out spin–orbit coupling.", "The remaining notes are on the crystal's structure and ground state.", "r²SCAN+U can choose the wrong magnetic order, or give one to a crystal that really has none."], "caution": "Some of these results are doubtful; see the notes after them.", "structure": {"cell": {"a": 5.703, "c": 7.02}, "sites": [["Ba", "1a", 0, 0, 0], ["Ba", "2d", "1/3", "2/3", 0.324], ["Mn", "2d", "1/3", "2/3", 0.8448], ["W", "1b", 0, 0, 0.5], ["O", "3e", 0.5, 0, 0], ["O", "6i", 0.1597, 0.8403, 0.6581]], "relaxed_in": "r²SCAN+U (U = 1.7 eV on Mn and 3 eV on W)", "starting_structure": "a calculated one from the Alexandria database"}, "values": {"conductivity_W_per_m_K": null}, "ground_state": {"method": "r²SCAN+U", "program": "our DFT code", "energy_above_hull_meV_per_atom": 10, "magnetic_order": "ferromagnetic", "kind_of_order_is_decided_in_this_method": false}, "notes_on_the_results": {"notes": ["No conductivity was calculated, since the Boltzmann equation needs every phonon to be real.", "The imaginary modes weren't calculated again with more k-points, although too few can make one where the bands are steep.", "There are imaginary modes at 1 of the 4 wavevectors that were calculated. The lowest calculated mode is 125i cm⁻¹ at Γ. It has 97% of its kinetic energy on O. O moves furthest. So the crystal, as calculated, would distort at 0 K, unless zero-point motion prevents it. Heat can make such a structure stable, which harmonic phonons can't show.", "The remaining notes are on the crystal's structure and ground state.", "The Mn ions lie on a symmetry axis and, by a rough count from the net moment, may have their d level partly filled, and no run started from a Jahn–Teller distortion that alternates from ion to ion. So r²SCAN+U could have missed a gap that needs such a distortion, or an order of the orbitals or charges.", "The crystal comes out as a metal with its U, which suits insulators: a U favours moments, and an order of charges or orbitals that would open a gap can be missed."]}, "run_times": {"this_property": ["Our DFT code, r²SCAN+U single point, 57 runs (spin-polarised): from 15 s (15 atoms, 288 k-points) to 2.0 min (30 atoms, 144 k-points) on 16 vCPUs (AMD EPYC), summing to 77 min.", "phonopy, phonon spectrum and thermal properties from given force constants (15 atoms): 3 s on 4 vCPUs (Intel Xeon).", "phonopy, phonon density of states from given force constants (15 atoms): 3 s on 4 vCPUs (Intel Xeon).", "Together these used 20 vCPU-hours."]}}